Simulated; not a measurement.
{"formula": "La2NiIr3Sn4", "space_group": "P-4m2", "property": "Mössbauer parameters", "of": {"nucleus": "119Sn"}, "method": {"name": "r²SCAN", "program": "dft", "known_error": "In our tests its isomer shifts missed 27 measured ones by 0.12 mm/s on average, and its splittings were typically a quarter off, and too large for tin(II)."}, "notes": ["The parameters are for atoms at rest. Velocities are for the γ ray of 23.87 keV. The splitting has the sign of eQVzz, for the excited level's tabulated quadrupole moment Q of −132 mb (Stone, IAEA, INDC(NDS)-0833, 2021). A site's number counts its element's sites in the structure's order.", "The hyperfine field rests on the calculated magnetic order, leaves out its orbital and dipolar parts, and isn't given as a value. At Sb in Pd₂MnSb it was 15% too large (Phys. Rev. C 13, OSTI 7362589).", "The isomer shift is against CaSnO₃ or SnO₂, from the density at the nucleus by a straight line that is fitted to the measured shifts of 27 sites. How well it ranks similar crystals hasn't been tested.", "Spin–orbit coupling is left out, which can move the gradients at and beside Ir and Sn. In our tests it moved some heavy elements' by next to nothing, and Bi's in Bi₂Se₃ by over half.", "The gradients are those of the magnetic state, whose order, uneven filling of the orbitals or slight distortion can give a site a gradient or an asymmetry that the structure's symmetry forbids."], "caution": "The crystal's structure or ground state is in some doubt; see the notes after the results.", "values": {"sites": {"Sn1": {"isomer_shift_mm_per_s": 1.56, "quadrupole_splitting_mm_per_s": 0.59, "Vzz_1e21_V_per_m2": -7.13, "asymmetry": 0, "Vzz_axis": "along c", "contact_hyperfine_field_T": null}, "Sn2": {"isomer_shift_mm_per_s": 1.54, "quadrupole_splitting_mm_per_s": 0.62, "Vzz_1e21_V_per_m2": -7.54, "asymmetry": 0, "Vzz_axis": "along c", "contact_hyperfine_field_T": null}, "Sn3": {"isomer_shift_mm_per_s": 1.58, "quadrupole_splitting_mm_per_s": -0.63, "Vzz_1e21_V_per_m2": 7.4, "asymmetry": 0.41, "Vzz_axis": "at right angles to c", "contact_hyperfine_field_T": null}}, "mean_isomer_shift_mm_per_s": 1.57}, "structure": {"cell": {"a": 4.506, "c": 10.733}, "sites": [["La", "2g", 0, 0.5, 0.2483], ["Ni", "1a", 0, 0, 0], ["Ir", "1b", 0.5, 0.5, 0], ["Ir", "2g", 0, 0.5, 0.633], ["Sn", "1c", 0.5, 0.5, 0.5], ["Sn", "1d", 0, 0, 0.5], ["Sn", "2g", 0, 0.5, 0.8752]], "relaxed_in": "r²SCAN", "starting_structure": "a calculated one from the Alexandria database"}, "ground_state": {"method": "r²SCAN", "program": "dft", "energy_above_hull_meV_per_atom": 29, "magnetic_order": "antiferromagnetic"}, "notes_on_the_results": {"notes": ["At Sn1 the calculation gives a contact hyperfine field of zero.", "At Sn2 the calculation gives a contact hyperfine field of zero.", "At Sn3 the calculation gives a contact hyperfine field of size 3.2 T.", "By Löwdin's projections, Sn1's valence shell holds 1.33 s and 2.72 p electrons, of which the p orbital along the axis of Vzz holds 0.99 electrons, and the two across it 0.87 each on average; Sn2's valence shell holds 1.33 s and 2.73 p electrons, of which the p orbital along the axis of Vzz holds 1.00 electrons, and the two across it 0.87 each on average; Sn3's valence shell holds 1.39 s and 2.96 p electrons, of which the p orbital along the axis of Vzz holds 1.00 electrons, and the two across it 0.98 each on average. These counts move charge from anions to cations, so they compare only between sites with like neighbours, and to about 0.03 electron. In our tests an imbalance of under 0.2 electron followed the gradient poorly. In a few test crystals an s electron was worth about +3.6 mm/s of shift, and a p electron −0.4.", "The remaining notes are on the crystal's structure and ground state.", "Only some starts reach its moments, and DFT often gives such a metal moments that the real one lacks, so this one's may not be real."]}, "run_times": {"this_property": ["r²SCAN single point with electric field gradients, 2 runs (20 atoms, spin-polarised): 2.0 min (256 k-points) and 3.6 min (400 k-points) on 16 vCPUs (AMD EPYC).", "r²SCAN single point (20 atoms, 256 k-points, spin-polarised): 1.9 min on 16 vCPUs (AMD EPYC).", "Together these used 2.0 vCPU-hours."]}}